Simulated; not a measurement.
{"formula": "HfTiSnC", "space_group": "P-6m2", "property": "relaxed structure and formation energy", "method": {"name": "r²SCAN", "program": "dft", "known_error": "On alloys and other crystals with few anions or none in our tests, it missed measured formation enthalpies by 0.05 eV per atom and volumes by 1.5% on average. Its competing phases and elements may have used any of our builds. Put on one zero, their energies agreed within 0.13 meV per atom in nine of ten, but about one magnetic run in fifty ended in another state."}, "notes": ["A learned potential took the relaxation's first steps, and DFT finished it. No distortion of lower symmetry was looked for, except any that an order of spins or orbitals brings, so the crystal may be unstable against one.", "The values with spin–orbit coupling rest on a further run, with no atom moved. All the others leave it out.", "The hull is built from a list of measured and predicted phases of these elements, in the same method. Most of those were relaxed by a learned potential and then loosely by DFT, which in a few left the potential's cell as it was.", "In our tests the cohesive energies of 22 transition metals missed by 0.4 eV per atom on average, and a compound carries its elements' errors in proportion.", "The states at the Fermi level are averaged over about 0.1 eV.", "A label such as Sn1 counts that element's sites, in the structure's order.", "Our list of phases has no other structure of this formula, so none was compared.", "r²SCAN puts grey tin, the reference for Sn, about 0.1 eV per atom too far below white tin, the metal (against the real difference in Mehl et al., arXiv:2010.07168). So a metal's formation energy can be about 0.1 eV too high for each Sn atom, as our fit to measured intermetallics also finds, with a wide scatter. That changes its energy above the hull only where elemental Sn is a competing phase."], "structure": {"cell": {"a": 3.252, "c": 14.095}, "sites": [["Hf", "2g", 0, 0, 0.3284], ["Ti", "2h", "1/3", "2/3", 0.1627], ["Sn", "1a", 0, 0, 0], ["Sn", "1d", "1/3", "2/3", 0.5], ["C", "2i", "2/3", "1/3", 0.2397]], "relaxed_in": "r²SCAN", "before_relaxation": {"source": "a calculated one from the Open Quantum Materials Database", "space_group": "P-6m2", "cell": {"a": 3.262, "c": 14.147}, "sites": [["Hf", "2g", 0, 0, 0.3276], ["Ti", "2h", "1/3", "2/3", 0.1628], ["Sn", "1a", 0, 0, 0], ["Sn", "1d", "1/3", "2/3", 0.5], ["C", "2i", "2/3", "1/3", 0.2399]]}}, "values": {"formation_energy_eV_per_atom": -0.796, "energy_above_hull_meV_per_atom": 21, "cohesive_energy_eV_per_atom": 6.28, "band_gap_eV": 0.0, "states_at_fermi_level_per_eV_per_atom": 0.41, "unenhanced_sommerfeld_coefficient_mJ_per_K2_per_mol_of_atoms": 0.97, "density_g_per_cm3": 9.19, "volume_Å3_per_atom": 16.13, "magnetic_order": "none", "formation_energy_with_spin_orbit_eV_per_atom": -0.796, "band_gap_with_spin_orbit_eV": 0.0, "states_at_fermi_level_with_spin_orbit_per_eV_per_atom": 0.41, "dimensions_of_bonding": 3, "is_polar": false, "nearest_neighbours_Å": {"Ti–C": 2.17, "Hf–C": 2.26, "Ti–Sn": 2.96, "Hf–Sn": 3.06}, "neighbours": {"Hf": "3 C at 2.26 Å, 3 Ti at 3.00 Å, 3 Sn at 3.06 Å and 6 Hf at 3.25 Å", "Ti": "3 C at 2.17 Å, 3 Sn at 2.96 Å, 3 Hf at 3.00 Å and 6 Ti at 3.25 Å", "Sn1": "6 Ti at 2.96 Å and 6 Sn at 3.25 Å [anticuboctahedron]", "Sn2": "6 Hf at 3.06 Å and 6 Sn at 3.25 Å [anticuboctahedron]", "C": "3 Ti at 2.17 Å and 3 Hf at 2.26 Å [CTi₃Hf₃ octahedron, angles 85 to 97°]"}, "lowest_mixture_of_other_formulas": [{"formula": "Hf2SnC", "space_group": "P6_3/mmc", "share_of_atoms": 0.5, "formation_energy_eV_per_atom": -0.833, "structure_is_from": "the Materials Project"}, {"formula": "Ti2SnC", "space_group": "P6_3/mmc", "share_of_atoms": 0.5, "formation_energy_eV_per_atom": -0.8, "structure_is_from": "the Materials Project"}], "energy_above_that_mixture_meV_per_atom": 21}, "notes_on_the_results": {"notes": ["Through its 3 C, Hf shares edges with 3 Ti, and corners with 6 Hf (Hf–C–Hf 92°) and 3 Ti. Through its 3 C, Ti shares edges with 3 Hf, and corners with 3 Hf and 6 Ti (Ti–C–Ti 97°). That count leaves out Sn.", "The formation energy is relative to hcp Hf, ω-Ti (lower in r²SCAN than its usual form), grey Sn and graphite.", "No lower state came from starting with parallel or opposed spins."]}, "run_times": {"relaxation_and_ground_state": ["The learned potential PET-MAD, first guess at the structure, which DFT may not use (8 atoms): 22 s on 4 vCPUs (AMD EPYC).", "r²SCAN single point, 10 runs (8 atoms): from 8 s (363 k-points, light settings) to 17 s (900 k-points) on 4 vCPUs (AMD EPYC), summing to 2.0 min.", "r²SCAN single point, 3 runs (16 atoms, spin-polarised, light settings): from 15 s (242 k-points) to 24 s (288 k-points) on 16 vCPUs (AMD EPYC), summing to 60 s.", "r²SCAN relaxation (8 atoms, 432 k-points, 6 steps): 20 s on 4 vCPUs (AMD EPYC).", "r²SCAN relaxation (8 atoms, 900 k-points, 4 steps): 12 s on 16 vCPUs (AMD EPYC).", "r²SCAN single point with band energies (8 atoms, 432 k-points, bands at 150 k-points): 22 s on 4 vCPUs (AMD EPYC).", "r²SCAN single point with density of states (8 atoms, 162 k-points, 1,296-point k-mesh for the density of states): 17 s on 4 vCPUs (AMD EPYC).", "r²SCAN+SOC single point with density of states (8 atoms, 162 k-points, 1,296-point k-mesh for the density of states): 25 s on 16 vCPUs (AMD EPYC).", "Together these used 39 vCPU-minutes."]}}